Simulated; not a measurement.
{"formula": "BaMg2OsH8", "space_group": "P4_2/mmc", "property": "phonon spectrum", "method": {"name": "harmonic phonons by finite displacements in r²SCAN", "program": "Our DFT code for the forces and phonopy 4.13 for the interpolation, with our own scripts for the force constants and sums", "known_error": "In our tests of r²SCAN, 11 of 136 crystals with a measured structure had an imaginary mode, and in 7 crystals whose lowest mode was at 20i to 73i cm⁻¹, VASP's lay within 9 cm⁻¹ of it."}, "notes": ["The force constants are from frozen waves at 8 distinct wavevectors, on a superlattice that is at least 14 Å across.", "The LO–TO splitting is from Born charges and ε∞ found by perturbation theory in our DFT code with r²SCAN.", "The zone's boundary is listed only where a wave doubles the cell.", "The dispersion's lines are in the reciprocal axes of the conventional cell, and run from Γ up to the wave that doubles the primitive cell. A point with * is interpolated, which is least sure for the lowest branches, and can make a real mode imaginary. At ζ = 0 the longitudinal modes have their shift for that direction.", "A negative frequency is an imaginary one.", "The values leave out spin–orbit coupling.", "The remaining notes are on the crystal's structure and ground state.", "The gap in r²SCAN is typically 20 to 30% too narrow, by our tests."], "caution": "Some of these results are doubtful; see the notes after them.", "structure": {"cell": {"a": 4.964, "c": 10.809}, "sites": [["Ba", "2c", 0, 0.5, 0], ["Mg", "4i", 0, 0.5, 0.3604], ["Os", "2e", 0, 0, 0.25], ["H", "4g", 0, 0, 0.0936], ["H", "4k", 0.2498, 0.5, 0.5], ["H", "8n", 0.2436, 0.2436, 0.25]], "relaxed_in": "r²SCAN", "starting_structure": "a measured one from the Crystallography Open Database"}, "values": {"has_imaginary_modes": true, "most_imaginary_frequency_cm-1": -32, "most_imaginary_at": "X", "highest_frequency_cm-1": 2077, "optical_frequencies_at_gamma_cm-1": [-13, -13, 39, 39, 76, 76, 83, 87, 115, 180, 180, 194, 194, 215, 240, 240, 240, 240, 245, 316, 316, 317, 317, 332, 343, 370, 371, 616, 616, 623, 623, 692, 702, 746, 747, 783, 783, 824, 824, 855, 857, 879, 879, 881, 881, 975, 975, 1006, 1006, 1018, 1019, 1019, 1021, 1083, 1166, 1235, 1235, 1707, 1707, 1708, 1708, 1763, 1858, 1929, 1929, 1981, 1982, 2055, 2077], "frequencies_at_zone_boundary_cm-1": {"X": [-32, 37, 51, 65, 72, 72, 76, 90, 93, 98, 111, 119, 188, 204, 210, 210, 213, 215, 217, 231, 277, 285, 305, 308, 311, 319, 326, 339, 433, 433, 610, 613, 623, 630, 679, 680, 701, 705, 818, 841, 873, 875, 877, 879, 880, 886, 894, 986, 986, 992, 998, 1007, 1013, 1014, 1044, 1064, 1072, 1087, 1168, 1225, 1631, 1632, 1768, 1778, 1784, 1844, 1956, 1956, 1963, 1964, 2055, 2075], "Z": [-28, -28, -22, -22, 50, 50, 68, 68, 73, 73, 108, 108, 186, 186, 189, 189, 237, 237, 243, 243, 247, 247, 312, 312, 322, 322, 338, 338, 370, 370, 619, 619, 620, 620, 702, 702, 747, 747, 783, 783, 824, 824, 856, 856, 877, 877, 883, 883, 975, 975, 1006, 1006, 1019, 1019, 1020, 1020, 1163, 1163, 1235, 1235, 1707, 1707, 1708, 1708, 1832, 1832, 1929, 1929, 1981, 1981, 2068, 2068], "R": [-25, 21, 54, 72, 74, 74, 76, 92, 94, 94, 106, 118, 189, 204, 208, 211, 213, 217, 218, 229, 278, 281, 302, 311, 314, 323, 328, 332, 432, 433, 609, 614, 626, 628, 677, 681, 701, 705, 818, 841, 873, 875, 877, 880, 881, 884, 884, 985, 986, 992, 997, 1008, 1010, 1013, 1043, 1064, 1082, 1087, 1166, 1225, 1631, 1632, 1780, 1782, 1802, 1814, 1956, 1956, 1963, 1964, 2065, 2068], "M": [53, 53, 74, 78, 79, 82, 96, 96, 103, 103, 106, 108, 189, 202, 202, 203, 240, 243, 250, 262, 295, 295, 300, 301, 301, 303, 323, 323, 482, 484, 617, 617, 620, 620, 661, 663, 786, 786, 789, 817, 874, 874, 883, 883, 895, 899, 991, 991, 993, 993, 993, 994, 1023, 1026, 1033, 1038, 1044, 1044, 1165, 1165, 1706, 1706, 1708, 1708, 1772, 1834, 1945, 1945, 1981, 1982, 2056, 2074], "A": [60, 60, 76, 76, 80, 80, 88, 88, 107, 107, 107, 107, 196, 196, 203, 203, 241, 241, 257, 257, 295, 295, 302, 302, 303, 303, 320, 320, 483, 483, 616, 616, 620, 620, 662, 662, 786, 786, 802, 802, 878, 878, 880, 880, 897, 897, 991, 991, 993, 993, 994, 994, 1024, 1024, 1036, 1036, 1044, 1044, 1165, 1165, 1706, 1706, 1707, 1707, 1804, 1804, 1945, 1945, 1982, 1982, 2066, 2066]}, "dispersion_cm-1": {"(ζ, 0, 0)": {"ζ = 0": [-13, 0, 0, 0, 39, 39, 50, 76, 83, 87, 94, 115, 180, 180, 194, 196, 215, 240, 241, 241, 245, 246, 316, 317, 317, 332, 337, 343, 370, 371, 616, 616, 623, 623, 692, 702, 746, 747, 783, 804, 824, 855, 857, 879, 879, 881, 881, 909, 975, 975, 1006, 1006, 1018, 1019, 1019, 1021, 1083, 1166, 1235, 1235, 1707, 1707, 1708, 1744, 1763, 1858, 1929, 1929, 1981, 1982, 2055, 2077], "ζ = 1/4*": [-18, 22, 39, 49, 70, 73, 76, 77, 78, 87, 104, 107, 187, 188, 195, 203, 216, 232, 233, 234, 261, 262, 310, 312, 318, 323, 335, 340, 402, 403, 614, 618, 620, 626, 686, 689, 720, 725, 804, 834, 864, 864, 866, 878, 879, 881, 884, 969, 977, 985, 996, 1008, 1009, 1012, 1017, 1028, 1079, 1126, 1211, 1231, 1671, 1673, 1746, 1765, 1765, 1850, 1942, 1943, 1972, 1973, 2055, 2076], "ζ = 1/2": [-32, 37, 51, 65, 72, 72, 76, 90, 93, 98, 111, 119, 188, 204, 210, 210, 213, 215, 217, 231, 277, 285, 305, 308, 311, 319, 326, 339, 433, 433, 610, 613, 623, 630, 679, 680, 701, 705, 818, 841, 873, 875, 877, 879, 880, 886, 894, 986, 986, 992, 998, 1007, 1013, 1014, 1044, 1064, 1072, 1087, 1168, 1225, 1631, 1632, 1768, 1778, 1784, 1844, 1956, 1956, 1963, 1964, 2055, 2075]}, "(ζ, ζ, 0)": {"ζ = 0": [-13, 0, 0, 0, 39, 39, 50, 76, 83, 87, 94, 115, 180, 180, 194, 196, 215, 240, 241, 241, 245, 246, 316, 317, 317, 332, 337, 343, 370, 371, 616, 616, 623, 623, 692, 702, 746, 747, 783, 804, 824, 855, 857, 879, 879, 881, 881, 909, 975, 975, 1006, 1006, 1018, 1019, 1019, 1021, 1083, 1166, 1235, 1235, 1707, 1707, 1708, 1744, 1763, 1858, 1929, 1929, 1981, 1982, 2055, 2077], "ζ = 1/8*": [-19, 36, 41, 47, 51, 59, 66, 80, 80, 81, 94, 110, 180, 189, 195, 200, 215, 236, 239, 239, 251, 253, 314, 315, 318, 327, 338, 339, 389, 390, 617, 617, 622, 623, 689, 693, 737, 740, 798, 818, 860, 861, 865, 880, 880, 881, 881, 924, 978, 978, 1004, 1004, 1013, 1018, 1019, 1020, 1080, 1143, 1228, 1228, 1707, 1707, 1710, 1737, 1765, 1853, 1938, 1939, 1976, 1977, 2055, 2076], "ζ = 1/4": [23, 61, 64, 70, 74, 76, 78, 82, 90, 92, 98, 100, 182, 197, 200, 215, 218, 234, 235, 238, 264, 269, 307, 309, 317, 322, 327, 337, 431, 431, 617, 617, 621, 622, 679, 679, 736, 736, 812, 839, 872, 874, 877, 878, 882, 883, 942, 961, 986, 986, 1000, 1000, 1005, 1009, 1018, 1018, 1072, 1098, 1206, 1207, 1706, 1707, 1711, 1722, 1768, 1844, 1958, 1959, 1964, 1965, 2055, 2075], "ζ = 1/2": [53, 53, 74, 78, 79, 82, 96, 96, 103, 103, 106, 108, 189, 202, 202, 203, 240, 243, 250, 262, 295, 295, 300, 301, 301, 303, 323, 323, 482, 484, 617, 617, 620, 620, 661, 663, 786, 786, 789, 817, 874, 874, 883, 883, 895, 899, 991, 991, 993, 993, 993, 994, 1023, 1026, 1033, 1038, 1044, 1044, 1165, 1165, 1706, 1706, 1708, 1708, 1772, 1834, 1945, 1945, 1981, 1982, 2056, 2074]}, "(0, 0, ζ)": {"ζ = 0": [-13, -13, 0, 0, 0, 39, 39, 76, 76, 87, 110, 115, 180, 180, 194, 194, 240, 240, 241, 241, 245, 247, 316, 316, 317, 317, 332, 343, 370, 371, 616, 616, 623, 623, 702, 703, 746, 747, 783, 783, 824, 824, 855, 857, 879, 879, 881, 881, 975, 975, 1006, 1006, 1019, 1019, 1019, 1021, 1160, 1166, 1235, 1235, 1707, 1707, 1708, 1708, 1812, 1858, 1929, 1929, 1981, 1982, 2055, 2077], "ζ = 1/4*": [-22, -22, -17, -17, 38, 45, 45, 75, 75, 84, 109, 111, 182, 182, 192, 192, 238, 238, 242, 242, 246, 247, 314, 314, 320, 320, 334, 342, 370, 371, 617, 617, 622, 622, 702, 703, 746, 747, 783, 783, 824, 824, 856, 857, 878, 878, 882, 882, 975, 975, 1006, 1006, 1019, 1019, 1019, 1021, 1161, 1165, 1235, 1235, 1707, 1707, 1708, 1708, 1817, 1850, 1929, 1929, 1981, 1981, 2059, 2074], "ζ = 1/2": [-28, -28, -22, -22, 50, 50, 68, 68, 73, 73, 108, 108, 186, 186, 189, 189, 237, 237, 243, 243, 247, 247, 312, 312, 322, 322, 338, 338, 370, 370, 619, 619, 620, 620, 702, 702, 747, 747, 783, 783, 824, 824, 856, 856, 877, 877, 883, 883, 975, 975, 1006, 1006, 1019, 1019, 1020, 1020, 1163, 1163, 1235, 1235, 1707, 1707, 1708, 1708, 1832, 1832, 1929, 1929, 1981, 1981, 2068, 2068]}}, "density_of_states": {"bin_width_cm-1": 200, "percent_of_modes": [20, 19, 2, 11, 18, 11, 2, 0, 7, 7, 3], "percent_imaginary": 0.5}, "mean_frequency_cm-1": null, "zero_point_energy_meV_per_atom": null, "vibrational_entropy_J_per_K_mol_atoms": null, "isochoric_heat_capacity_J_per_K_mol_atoms": null}, "ground_state": {"method": "r²SCAN", "program": "our DFT code", "energy_above_hull_meV_per_atom": 0, "magnetic_order": "none"}, "notes_on_the_results": {"notes": ["There are imaginary modes at 4 of the 8 wavevectors that were calculated. The lowest calculated mode is 32i cm⁻¹ at X. It has 69% of its kinetic energy on Os, 16% on H and 14% on Ba, and moves the atoms mostly perpendicular to c. H moves furthest. So the crystal would distort at 0 K, unless zero-point motion prevents it. Heat can make such a structure stable, which harmonic phonons can't show.", "The optical frequencies at Γ are without the shift of the longitudinal modes, which takes none above the highest.", "The sums over the modes don't count as values, since they need every mode to be real. With every imaginary mode, which is 0.5% of all, taken as a real one of the same size, the sums over the zone give a mean frequency of 765 cm⁻¹, a zero-point energy of 142.3 meV per atom, and at 298 K an entropy of 14.8 and a heat capacity of 12.4 J/(K·mol of atoms). The lowest gap in the spectrum runs from 119 to 180 cm⁻¹."]}, "run_times": {"this_property": ["Our DFT code, r²SCAN single point (24 atoms, 64 k-points): 11 s on 4 vCPUs (AMD EPYC).", "Our DFT code, r²SCAN single point, 76 runs: from 7 s (24 atoms, 64 k-points) to 30 s (96 atoms, 16 k-points) on 16 vCPUs (AMD EPYC), summing to 21 min.", "Our DFT code, r²SCAN DFPT permittivity and Born charges with their ground state (24 atoms, 64 k-points, further k-points of its own for the field's response): 15 s on 16 vCPUs (AMD EPYC).", "phonopy, phonon spectrum and thermal properties from given force constants (24 atoms): 5 s on 4 vCPUs (AMD EPYC).", "phonopy, phonon density of states from given force constants (24 atoms): 3 s on 4 vCPUs (AMD EPYC).", "phonopy, phonon dispersion from given force constants (24 atoms): 2 s on 4 vCPUs (AMD EPYC).", "Together these used 5.7 vCPU-hours."]}}